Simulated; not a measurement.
{"formula": "Cu2ZnSiTe2S2", "space_group": "C2", "property": "point defect", "of": {"defect": "Li on Zn's site"}, "method": {"name": "r²SCAN supercell at one k-point, searched from several starting structures in PBEsol, corrected for its size, and set against HSE06's band edges", "program": "VASP 6.6.1, with our DFT code for the band edges and the permittivity, and pydefect 0.10.1 for the correction", "known_error": "Twenty-four acceptors' levels were 0.26 eV from measured ones on average, and mostly too deep; formation energies were 0.5 eV off for Schottky and Frenkel pairs, nearly all in halides, and a like calculation of neutral oxygen vacancies was 0.8 eV off."}, "notes": ["Charges from +1 to −1 were calculated, in a supercell of 48 atoms whose images lie 10.5 Å apart. There, at one mean-value k-point, away from Γ, VASP relaxed eight defect structures with PBEsol, and then, with r²SCAN, the best at each charge that the defect held. A relaxation stops, often at its first step in the second functional, once it is predicted to gain under 4 meV more in the first or 8 meV in the second, and that gain is counted. One that runs out of steps may have up to 50 meV left. The size correction (after Kumagai and Oba) uses a static permittivity of 10.8 to 11.4 by axis.", "Only the nearest neighbours are listed, so longer bonds may be left out.", "The remaining notes are on the crystal's structure and ground state.", "r²SCAN puts Cu's and Ag's filled d levels too high, so such a compound's gap is typically 0.6 to 1.1 eV too narrow, and can close."], "caution": "Some of these results are doubtful; see the notes after them.", "structure": {"cell": {"a": 12.405, "b": 5.602, "c": 5.575, "beta": 115.35}, "sites": [["Cu", "4c", 0.2496, 0, 0.3062], ["Zn", "2a", 0, 0.4745, 0], ["Si", "2b", 0, 0.0402, 0.5], ["Te", "4c", 0.1335, 0.7689, 0.871], ["S", "4c", 0.1192, 0.245, 0.383]], "relaxed_in": "r²SCAN", "starting_structure": "a calculated one from the Open Quantum Materials Database"}, "values": {"host_band_gap_eV": 1.78, "stable_charges": [0, -1], "transition_levels": [{"charges": "0/-1", "above_valence_band_eV": 0.08, "below_conduction_band_eV": 1.7, "kind": "shallow acceptor"}], "formation_energy_with_fermi_level_at_valence_band_top_eV": {"0": 0.78, "-1": 0.86}, "formation_energy_with_fermi_level_in_mid_gap_eV": -0.03, "growth_for_these_energies": {"favours_the_defect": "most", "chemical_potentials_from_elements_at_0_K_eV": {"Li": -2.05, "Zn": -0.95}, "in_equilibrium_with": ["the phases into which the crystal would decompose, in its place", "solid Cu₄Si from our own calculations", "solid SiS₂ from the Materials Project", "solid ZnTe from the Materials Project", "solid Cu₃SiTe₄ from Alexandria", "solid Cu₂ZnSiS₄ from the Materials Project", "solid Li₂ZnSiS₄ from OQMD"]}}, "ground_state": {"method": "r²SCAN", "program": "our DFT code", "energy_above_hull_meV_per_atom": 54, "magnetic_order": "none"}, "notes_on_the_results": {"notes": ["Aligned by the mean electrostatic potential, HSE06's valence-band top lies 0.55 eV below r²SCAN's, and its conduction-band bottom 0.12 eV above r²SCAN's, whose gap is 1.11 eV with the supercell's settings. These values leave out spin–orbit coupling, which narrows the ground state's gap by 0.07 eV. Unless it is said below, a deep level stays put while those edges move, so its depth changes by that edge's shift.", "The level (0/−1) is shallow: no deeper state of its hole was found by a search that began in PBEsol, and a hydrogen-like model with a calculated band mass of 0.71 free-electron masses binds it by roughly 0.079 eV.", "At a charge of −1, it has 2 S at 2.41 Å and 2 Te at 2.75 Å, where Zn had 2 S at 2.39 Å and 2 Te at 2.65 Å.", "These energies put the crystal 54 meV per atom above its competing phases of other formulas, so it is taken as level with them, which narrows the chemical potentials' range or fixes them.", "With the Fermi level less than 0.92 eV below the conduction-band bottom its energy is below zero, so it would form until it had pushed the Fermi level back. No growth is in equilibrium with so unstable a crystal. Its own atoms' chemical potentials are on average 0.05 eV higher than those that are used, and one element's may be many times that, which would shift the formation energies, but not the levels."]}, "run_times": {"this_property": ["Our DFT code, r²SCAN single point (8 atoms, 48 k-points): 9 s on 4 vCPUs (Intel Xeon 6975P-C).", "Our DFT code, HSE06 single point with band energies (8 atoms, 100 k-points, bands at 3 k-points): 2.0 min on 16 vCPUs (AMD EPYC).", "Our DFT code, r²SCAN single point with band energies (8 atoms, 135 k-points, bands at 4 k-points): 13 s on 4 vCPUs (AMD EPYC).", "Our DFT code, r²SCAN DFPT Γ-point phonons, permittivity and Born charges with their ground state (8 atoms, 128 k-points, further k-points of its own for the field's response): 2.9 min on 4 vCPUs (AMD EPYC 9R45).", "pydefect, finite-size charge corrections, 7 runs: 2 to 3 s each on 4 vCPUs (Intel Xeon), summing to 20 s.", "Its runs, timed or not, include those on the perfect crystal, and any on an element, but not those behind its hull of competing phases."]}}